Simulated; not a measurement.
{"material": "amorphous SiO₂/largely crystalline HfO₂ with an oxide layer of 75% Ti and 25% Be", "family": "dipole layers between amorphous silica and largely crystalline hafnia", "design": {"dopant": "Ti", "codopant": "Be", "share": 25}, "added_cations_1e14_per_cm2": {"Be": 1.81, "Ti": 5.44}, "method": "Learned potentials made this structure. NEP89 quenched the two films, and PET-MAD relaxed them, and then, with every mass set to 25 u, melted the middle of the stack at 5000 K, held it at 3200 K for 4.5 ps, cooled it to 1400 K in 9 ps and then to 100 K, and relaxed it. r²SCAN at 500 eV (PAW, Γ point, dipole correction) then relaxed it for up to 12 steps, towards 0.12 eV/Å. Atoms tagged 0 stayed where the potentials put them, and those tagged 2 moved as one body. The undoped stacks' and crystalline oxides' values were calculated beforehand in the DFT code, with the same PAW files. A threshold shift is the vacuum step of a blank, which is the same stack with a layer of HfO₂, less this stack's.", "check_against_measurements": "This method missed its check: for six elements, differences between mean shifts were 0.32 V off, where 0.25 was allowed and predicting no change gives 0.44. That supports a large change's direction, and not its size. The other quantities are unchecked. No measured shift was compared for Be. Measured with Ti alone, in other stacks: about +0.25 V for 1 nm of its oxide (Maeng et al., Applied Physics Letters 96, 082905, 2010).", "limits": "There is no silicon channel, gate metal or fixed charge, and the layer was put at the interface by hand. The potentials have no explicit long-range electrostatics. PET-MAD's energies favour large dipoles more than r²SCAN's do, so it probably exaggerates differences between layers. The slab's free faces can set its gap. The melt's height is fixed by an assumed volume for each oxide, which the added thickness mostly repeats.", "note": "This is one small glass. Its step scatters from glass to glass by 0.6 to 1.2 V, depending on the layer, so only the mean of many is a prediction. A state's shares are as the DFT code divides it among the atoms, and another division would give other shares.", "zero_of_the_shifts": "The blank only adds HfO₂ to HfO₂, which should shift nothing, yet its vacuum step lies 0.26 ± 0.05 V from that of the stack with no layer, for an unknown cause. So the zero of these shifts is unsure by about that much, and those from the blank were mostly more negative than the measured ones. This layer's mean shift is negative from the blank and positive from the stack with no layer, so the calculation doesn't show which way it moves a threshold.", "threshold_shift_of_all_cells_V": {"mean": -0.066, "standard_error": 0.066, "cells": 126, "mean_from_the_stack_with_no_layer": 0.199}, "r2SCAN": {"vacuum_step_hafnia_less_silica_eV": 0.377, "slab_gap_eV": 1.66, "highest_filled_state_shares": {"O": 0.95, "Si": 0.0, "Hf": 0.05, "Ti": 0.0, "Be": 0.0}, "lowest_empty_state_shares": {"O": 0.18, "Si": 0.0, "Hf": 0.02, "Ti": 0.79, "Be": 0.0}, "threshold_shift_V": -2.199, "largest_force_left_eV_per_angstrom": 0.06, "dopants": {"Be": {"effective_coordination_number": 3.95, "oxygen_bond_angstrom": 1.618, "share_of_its_oxygens_on_Si": 0.83, "share_of_its_oxygens_on_Hf": 0.5}, "Ti": {"effective_coordination_number": 4.25, "oxygen_bond_angstrom": 1.87, "share_of_its_oxygens_on_Si": 0.2, "share_of_its_oxygens_on_Hf": 0.76}}, "Si_O_Si_bridges": 43, "oxygens_on_one_Si": 10, "O_O_bonds": 0}, "structure_from_the_learned_potentials": {"cell_angstrom": [10.5, 10.5, 28.0], "elements": "O O Si O O O O O O Si Si Si Si O O Si O Si O O O Si Si O O Si O O Si O O O O Si O Si Si O O Si O O O O O O O O Si O O O Si O O O O Si Si Si Si O Si Si O O O O O Si O O Hf O O Hf O Hf Hf O O O Hf Hf O O Hf O Hf O Hf O O O Hf O Hf O O O O O Hf O O O O O O O O O O O O O O O O Hf O O Hf Hf O O O Hf O O Hf Hf O O O Hf O O Hf Hf O Hf Hf Hf Ti Ti O O O O O O O O O Ti Ti O O O Ti O O Be Ti Be", "tags": "1100100101001000111011101110101010011110011010010110010101100001001110102121212121212111222222121111122122221112111121111112112222112222122121221111111111111111111111", "positions_angstrom": [[1.092, 1.58, 13.782], [4.428, 8.395, 9.694], [0.344, 5.976, 5.982], [9.718, 9.804, 5.171], [4.843, 1.947, 10.036], [4.152, 6.838, 7.669], [7.251, 0.693, 5.055], [4.764, 6.78, 11.869], [0.529, 8.757, 7.289], [6.872, 10.352, 11.212], [0.458, 9.596, 8.662], [3.5, 6.407, 6.242], [5.313, 5.267, 11.703], [6.832, 5.11, 6.532], [0.654, 3.058, 7.714], [5.507, 4.121, 6.401], [6.885, 10.408, 9.575], [9.621, 9.005, 11.217], [7.954, 5.608, 8.944], [6.113, 8.684, 7.675], [2.439, 2.274, 9.381], [5.447, 3.351, 9.473], [7.813, 4.719, 10.296], [4.323, 5.068, 5.785], [8.511, 5.578, 13.776], [1.992, 9.503, 11.069], [4.736, 4.537, 10.359], [5.189, 3.599, 7.909], [0.911, 2.085, 8.941], [5.562, 2.706, 5.529], [6.157, 5.153, 15.119], [8.28, 10.356, 7.258], [6.708, 1.215, 12.097], [6.818, 10.139, 7.942], [4.544, 0.043, 5.139], [9.975, 2.041, 14.02], [3.348, 1.784, 10.613], [5.673, 9.332, 11.713], [9.687, 9.199, 9.6], [5.759, 1.071, 5.692], [3.595, 9.379, 7.289], [1.186, 6.443, 13.31], [7.034, 3.359, 9.833], [9.48, 6.137, 6.912], [3.145, 2.582, 11.994], [8.721, 3.647, 7.262], [3.735, 7.748, 5.28], [1.723, 9.079, 9.545], [0.486, 8.895, 5.655], [0.046, 2.311, 10.279], [9.54, 7.499, 11.779], [1.92, 6.02, 6.46], [4.563, 8.34, 8.093], [9.323, 2.21, 12.548], [1.916, 9.595, 5.21], [6.906, 5.432, 11.431], [0.292, 7.362, 5.086], [4.541, 8.262, 11.289], [6.499, 1.599, 13.688], [8.717, 0.44, 5.787], [3.476, 9.358, 5.661], [0.119, 4.393, 5.503], [10.071, 3.192, 6.498], [10.139, 3.224, 11.557], [9.642, 1.796, 5.785], [0.574, 0.648, 8.285], [2.95, 8.422, 11.849], [0.846, 3.778, 12.489], [9.243, 4.421, 10.965], [8.234, 5.179, 7.399], [8.31, 9.788, 11.721], [5.866, 0.78, 7.288], [6.632, 5.98, 21.418], [4.824, 6.16, 17.344], [4.884, 7.093, 21.127], [6.778, 7.07, 17.36], [6.631, 4.606, 22.89], [4.796, 4.549, 18.684], [1.385, 3.316, 22.518], [3.203, 0.511, 15.577], [3.134, 4.607, 22.889], [6.282, 8.381, 18.629], [8.384, 8.566, 22.514], [3.262, 1.848, 17.376], [1.386, 9.821, 20.932], [6.486, 8.491, 15.807], [8.239, 4.387, 18.775], [6.686, 5.715, 19.145], [3.132, 5.98, 21.416], [3.133, 9.856, 22.89], [10.134, 0.733, 21.414], [10.133, 4.609, 22.891], [3.134, 2.166, 22.945], [6.634, 7.416, 22.943], [0.082, 7.718, 16.513], [1.385, 4.57, 20.934], [9.935, 1.078, 17.619], [2.858, 3.551, 14.244], [4.855, 4.442, 13.016], [1.284, 1.532, 16.81], [9.568, 0.733, 14.886], [8.382, 4.571, 20.936], [8.384, 3.316, 22.518], [1.484, 6.94, 17.727], [10.134, 2.168, 22.942], [3.133, 7.415, 22.941], [4.884, 1.844, 21.128], [10.134, 7.419, 22.942], [10.244, 0.748, 19.362], [4.12, 8.608, 14.09], [6.324, 3.211, 18.624], [8.382, 9.82, 20.93], [3.132, 6.05, 15.038], [10.409, 6.136, 15.385], [1.462, 4.341, 16.749], [3.376, 0.727, 18.973], [8.383, 7.095, 21.127], [3.193, 5.836, 19.252], [8.67, 7.917, 17.008], [4.911, 9.84, 15.399], [8.627, 2.62, 17.878], [6.497, 0.579, 19.324], [1.302, 0.131, 15.27], [6.633, 0.73, 21.418], [8.016, 5.172, 16.87], [0.554, 9.643, 11.817], [10.133, 9.859, 22.884], [1.385, 8.566, 22.514], [4.883, 9.818, 20.933], [1.385, 1.847, 21.127], [8.215, 9.552, 15.58], [1.495, 4.872, 18.65], [4.884, 4.568, 20.932], [6.634, 2.166, 22.944], [6.634, 9.857, 22.889], [4.884, 8.564, 22.517], [4.077, 8.842, 16.979], [8.383, 1.847, 21.127], [3.133, 0.73, 21.418], [1.19, 4.679, 14.836], [1.383, 7.096, 21.126], [4.854, 9.762, 18.842], [10.133, 5.981, 21.418], [4.884, 3.315, 22.516], [7.892, 4.49, 15.062], [9.813, 6.858, 13.497], [2.939, 0.29, 11.037], [9.986, 3.428, 14.888], [5.28, 0.816, 17.085], [0.032, 9.758, 16.676], [7.422, 2.771, 14.384], [4.962, 1.961, 13.916], [3.404, 8.39, 19.324], [1.617, 8.551, 15.063], [4.403, 3.565, 16.63], [2.675, 7.507, 13.977], [6.834, 1.536, 17.921], [10.058, 5.256, 19.084], [6.722, 0.179, 14.544], [3.021, 3.39, 18.731], [3.328, 7.39, 17.946], [9.452, 8.375, 14.46], [8.058, 0.277, 17.142], [4.112, 3.025, 13.17], [4.436, 4.644, 15.148], [1.961, 2.772, 13.022]]}, "structure_after_r2SCAN": {"cell_angstrom": [10.5, 10.5, 28.0], "elements": "O O Si O O O O O O Si Si Si Si O O Si O Si O O O Si Si O O Si O O Si O O O O Si O Si Si O O Si O O O O O O O O Si O O O Si O O O O Si Si Si Si O Si Si O O O O O Si O O Hf O O Hf O Hf Hf O O O Hf Hf O O Hf O Hf O Hf O O O Hf O Hf O O O O O Hf O O O O O O O O O O O O O O O O Hf O O Hf Hf O O O Hf O O Hf Hf O O O Hf O O Hf Hf O Hf Hf Hf Ti Ti O O O O O O O O O Ti Ti O O O Ti O O Be Ti Be", "tags": "1100100101001000111011101110101010011110011010010110010101100001001110102121212121212111222222121111122122221112111121111112112222112222122121221111111111111111111111", "positions_angstrom": [[1.134, 1.566, 13.57], [4.456, 8.41, 9.688], [0.344, 5.976, 5.982], [9.718, 9.804, 5.171], [4.905, 1.922, 9.99], [4.152, 6.838, 7.669], [7.251, 0.693, 5.055], [4.818, 6.777, 11.829], [0.529, 8.757, 7.289], [6.921, 10.366, 11.177], [0.458, 9.596, 8.662], [3.5, 6.407, 6.242], [5.37, 5.255, 11.717], [6.832, 5.11, 6.532], [0.654, 3.058, 7.714], [5.507, 4.121, 6.401], [6.923, 10.407, 9.55], [9.643, 9.007, 11.174], [7.929, 5.649, 8.919], [6.113, 8.684, 7.675], [2.516, 2.218, 9.299], [5.492, 3.343, 9.467], [7.846, 4.736, 10.261], [4.323, 5.068, 5.785], [8.713, 5.491, 13.553], [2.02, 9.512, 11.026], [4.795, 4.517, 10.376], [5.189, 3.599, 7.909], [0.971, 2.074, 8.914], [5.562, 2.706, 5.529], [6.421, 5.456, 15.005], [8.28, 10.356, 7.258], [6.795, 1.278, 11.966], [6.818, 10.139, 7.942], [4.544, 0.043, 5.139], [10.05, 2.051, 13.879], [3.408, 1.78, 10.572], [5.718, 9.356, 11.682], [9.676, 9.227, 9.564], [5.759, 1.071, 5.692], [3.595, 9.379, 7.289], [1.284, 6.503, 13.084], [7.085, 3.371, 9.786], [9.48, 6.137, 6.912], [3.218, 2.637, 11.908], [8.721, 3.647, 7.262], [3.735, 7.748, 5.28], [1.743, 9.088, 9.509], [0.486, 8.895, 5.655], [0.152, 2.32, 10.267], [9.579, 7.472, 11.613], [1.92, 6.02, 6.46], [4.563, 8.34, 8.093], [9.336, 2.295, 12.45], [1.916, 9.595, 5.21], [6.962, 5.414, 11.43], [0.292, 7.362, 5.086], [4.587, 8.273, 11.286], [6.558, 1.627, 13.558], [8.717, 0.44, 5.787], [3.476, 9.358, 5.661], [0.119, 4.393, 5.503], [10.071, 3.192, 6.498], [10.194, 3.284, 11.48], [9.642, 1.796, 5.785], [0.574, 0.648, 8.285], [2.972, 8.412, 11.771], [0.897, 3.832, 12.417], [9.323, 4.459, 10.821], [8.234, 5.179, 7.399], [8.341, 9.777, 11.711], [5.866, 0.78, 7.288], [6.767, 6.038, 21.151], [4.873, 6.067, 16.95], [5.018, 7.152, 20.86], [6.889, 7.015, 16.992], [6.766, 4.665, 22.623], [4.934, 4.538, 18.48], [1.52, 3.375, 22.251], [3.266, 0.486, 15.369], [3.269, 4.666, 22.622], [6.251, 8.296, 18.261], [8.518, 8.625, 22.246], [3.347, 1.889, 17.097], [1.521, 9.88, 20.664], [6.568, 8.507, 15.533], [8.368, 4.387, 18.553], [6.799, 5.729, 18.831], [3.267, 6.038, 21.148], [3.267, 9.915, 22.623], [10.268, 0.792, 21.147], [10.268, 4.668, 22.623], [3.268, 2.225, 22.677], [6.768, 7.475, 22.676], [0.182, 7.73, 16.335], [1.519, 4.629, 20.667], [10.015, 1.116, 17.358], [2.869, 3.47, 14.152], [4.947, 4.456, 13.062], [1.369, 1.55, 16.56], [9.631, 0.739, 14.713], [8.516, 4.63, 20.668], [8.518, 3.374, 22.25], [1.61, 6.953, 17.515], [10.268, 2.227, 22.675], [3.267, 7.474, 22.673], [5.018, 1.903, 20.86], [10.268, 7.478, 22.674], [10.376, 0.872, 19.097], [4.21, 8.61, 13.883], [6.459, 3.208, 18.452], [8.516, 9.879, 20.663], [3.168, 6.056, 14.848], [10.538, 6.15, 15.203], [1.586, 4.315, 16.582], [3.488, 0.757, 18.664], [8.517, 7.154, 20.859], [3.375, 5.886, 18.994], [8.741, 7.901, 16.766], [5.006, 9.894, 15.149], [8.707, 2.647, 17.584], [6.61, 0.582, 19.055], [1.372, 0.127, 15.067], [6.768, 0.789, 21.15], [8.23, 5.171, 16.655], [0.578, 9.646, 11.767], [10.267, 9.918, 22.616], [1.519, 8.625, 22.247], [5.018, 9.876, 20.666], [1.519, 1.906, 20.86], [8.309, 9.547, 15.372], [1.633, 4.93, 18.448], [5.019, 4.627, 20.665], [6.769, 2.225, 22.676], [6.768, 9.916, 22.622], [5.018, 8.622, 22.249], [4.157, 8.872, 16.718], [8.518, 1.906, 20.859], [3.268, 0.789, 21.151], [1.319, 4.67, 14.687], [1.518, 7.155, 20.858], [4.976, 9.794, 18.58], [10.267, 6.04, 21.151], [5.019, 3.374, 22.249], [8.091, 4.493, 14.895], [9.944, 6.848, 13.321], [2.972, 0.295, 11.031], [10.057, 3.411, 14.787], [5.39, 0.834, 16.818], [0.109, 9.764, 16.472], [7.399, 2.841, 14.273], [4.994, 1.838, 13.769], [3.482, 8.454, 19.088], [1.697, 8.552, 14.894], [4.653, 3.561, 16.385], [2.75, 7.522, 13.808], [6.934, 1.562, 17.657], [10.185, 5.285, 18.83], [6.855, 0.203, 14.35], [3.178, 3.426, 18.482], [3.441, 7.452, 17.721], [9.574, 8.373, 14.265], [8.147, 0.267, 16.931], [4.139, 3.03, 13.215], [4.71, 4.929, 15.206], [2.018, 2.792, 12.915]]}, "run_times": ["melt and quench of 2 cells with the learned potential PET-MAD, 64 runs (166 atoms): 2,324 to 5,666 s each on 4 vCPUs (AMD EPYC, Intel Xeon).", "r²SCAN relaxation, 128 runs (166 atoms): 115 to 806 s each on 16 vCPUs (AMD EPYC, Intel Xeon).", "HSE06 single point, 4 runs (166 atoms): 637 to 804 s each on 16 vCPUs (AMD EPYC, Intel Xeon)."]}